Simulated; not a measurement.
{"formula": "PbPdTeO6", "space_group": "P-31c", "property": "orbital make-up of the electronic states", "method": {"name": "r²SCAN, with Löwdin's projections of the states", "program": "our DFT code", "known_error": "In our tests on 61 crystals, our DFT code and VASP agreed within 0.05 eV on a centre and 1 point on a share nine times in ten, but another choice of orbitals often changes a share by 10 to 60% of itself, and typically moves a centre by 0.1 eV, or by 0.3 for an early metal's d and 0.7 for a metal's p."}, "notes": ["Our DFT code projects the states on free atoms' orbitals, made orthogonal by Löwdin's method, and our own script averages over energy, so counts and shares are approximate.", "A shell's centre is the mean energy of the middle 80% of its filled states, over all its element's atoms, and its marks are the means around their 10% and 90% points. Its count includes its share of the bonds, so a formally empty shell has one too.", "What a shell has below the lowest energy that is counted, as in the 2s bands of N, O and F, is left out, so its count can be short.", "Energies are from the valence-band top, and states are counted down to −12 eV, or −17 for Pb 6s and Te 5s. A shell may have gaps between its marks, so its centre is a mean and needn't be a level. Weight in a distant band can pull a mark far out, and the centre too.", "The shares of the highest filled and the lowest empty state are means over any states that are degenerate with them. Those within 0.3 eV can differ, since a flatter band nearby can outweigh that state.", "The rest of the states lies in shells that aren't named, such as most elements' outer s, or in no orbital, as between the atoms. Most metals' empty p shells aren't projected on, so their neighbours' counts and shares take in part of that weight.", "These states are calculated without spin–orbit coupling, which would split Pb 6p and Te 5p.", "The remaining notes are on the crystal's structure and ground state.", "In our tests on compounds of Rh, Ir, Pd, Pt or Au with oxygen or a halogen, the gap in r²SCAN was typically 30 to 50% narrower than HSE06's, which may itself be too wide."], "values": {"filled_shells": {"Pb 6s": {"electrons_per_atom": 1.9, "centre_eV": -5.19, "lower_mark_eV": -7.6, "upper_mark_eV": -0.4}, "Pb 6p": {"electrons_per_atom": 0.8, "centre_eV": -3.66, "lower_mark_eV": -6.4, "upper_mark_eV": -1.5}, "Pd 4d": {"electrons_per_atom": 7.9, "centre_eV": -3.81, "lower_mark_eV": -6.5, "upper_mark_eV": -0.7}, "Te 5s": {"electrons_per_atom": 0.8, "centre_eV": -9.86, "lower_mark_eV": -10.3, "upper_mark_eV": -6.3}, "Te 5p": {"electrons_per_atom": 1.3, "centre_eV": -5.74, "lower_mark_eV": -6.9, "upper_mark_eV": -2.8}, "O 2p": {"electrons_per_atom": 4.9, "centre_eV": -3.16, "lower_mark_eV": -6.5, "upper_mark_eV": -0.9}}, "shares_within_0.3_eV_of_the_valence_band_top_percent": {"O 2p": 60, "Pd 4d": 19, "Pb 6s": 16, "Te 5p": 1, "the rest": 4}, "shares_within_0.3_eV_of_the_conduction_band_bottom_percent": {"Pd 4d": 41, "O 2p": 41, "Pb 6p": 5, "Te 5p": 2, "Te 5s": 1, "Pb 6s": 1, "the rest": 9}, "shares_of_the_highest_filled_state_percent": {"O 2p": 69, "Pb 6s": 27, "Te 5p": 1, "the rest": 4}, "shares_of_the_lowest_empty_state_percent": {"Pd 4d": 41, "O 2p": 38, "Pb 6p": 7, "Te 5p": 3, "Te 5s": 1, "the rest": 10}}, "structure": {"cell": {"a": 5.213, "c": 10.856}, "sites": [["Pb", "2b", 0, 0, 0], ["Pd", "2c", "1/3", "2/3", 0.25], ["Te", "2d", "2/3", "1/3", 0.25], ["O", "12i", 0.0087, 0.3758, 0.6499]], "relaxed_in": "r²SCAN", "starting_structure": "a calculated one from the Alexandria database"}, "ground_state": {"method": "r²SCAN", "program": "our DFT code", "energy_above_hull_meV_per_atom": 0, "magnetic_order": "none"}, "run_times": {"this_property": ["Our DFT code, r²SCAN single point with density of states (18 atoms, 108 k-points, 720-point k-mesh for the density of states): 14 s on 16 vCPUs (Intel Xeon)."]}}